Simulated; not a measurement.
{"formula": "CaNiF4", "space_group": "C2/c", "property": "band gap and magnetic moments under pressure", "method": {"name": "r²SCAN+U (U = 2.4 eV on Ni), from cells of slightly less and more volume with the shape and atoms relaxed, at 0 K", "program": "dft", "known_error": "In our tests of r²SCAN on nine mostly stiff crystals without moments, the gap's dE/d ln V was on average 1.0 eV from the measured one and its dE/dP 7 meV per GPa, though a soft crystal's error per GPa can be many times that, and those tests say nothing of a magnet's slopes."}, "notes": ["The remaining notes are on the crystal's structure and ground state.", "In our tests on five chlorides and bromides, the gap in r²SCAN with a U was up to 1.5 eV too narrow. We have tested no fluoride, whose gap may be several eV too narrow.", "r²SCAN+U can choose the wrong magnetic order, or give one to a crystal that really has none."], "caution": "Some of these results are doubtful; see the notes after them.", "values": {"gap_slope_with_pressure_meV_per_GPa": null, "gap_slope_with_log_volume_eV": null, "least_direct_gap_slope_with_log_volume_eV": null, "log_moment_slope_with_log_volume": null, "hydrostatic_bulk_modulus_GPa": null}, "structure": {"cell": {"a": 7.292, "b": 8.415, "c": 6.002, "beta": 115.09}, "sites": [["Ca", "4e", 0, 0.121, 0.25], ["Ni", "4e", 0, 0.5167, 0.25], ["F", "8f", 0.0182, 0.3385, 0.4904], ["F", "8f", 0.2017, 0.0117, 0.0937]], "relaxed_in": "r²SCAN+U (U = 2.4 eV on Ni)", "starting_structure": "a calculated one from the Alexandria database"}, "ground_state": {"method": "r²SCAN+U", "program": "dft", "energy_above_hull_meV_per_atom": 63, "band_gap_eV": 5.25, "magnetic_order": "antiferromagnetic", "kind_of_order_is_decided_in_this_method": false}, "notes_on_the_results": {"notes": ["Under pressure the cell has a strain that costs next to nothing, so no slope is given.", "A small strain leads to a lower energy, so the structure may be unstable, and these results are for it with its symmetry kept.", "The remaining notes are on the crystal's structure and ground state.", "The magnetic order is undecided, since the lowest states are too close to rank with confidence.", "The gap depends on the order: in r²SCAN+U and on the same k-points, another state, with a net moment of 2.0 μB per formula unit, has a gap that is 0.06 eV narrower."]}, "run_times": {"this_property": ["r²SCAN+U relaxation in a fixed cell, 7 runs (24 atoms, 126 k-points, spin-polarised): from 46 s (1 step) to 3.5 min (9 steps) on 16 vCPUs (AMD EPYC), summing to 15 min."]}}